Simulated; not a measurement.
{"defect": "interstitial H", "place": "6.8 Å into the amorphous HfSiO₄ from interface 1, the upper (001) face of Si under HfSiO₄", "stack": "HfSiO₄ on Si(001)", "series": ["interstitial H in a stack of HfSiO₄ on Si(001), by its depth at interface 1, the upper (001) face of Si under HfSiO₄"], "model": "The clean cell has 234 atoms and is 10.9 × 10.9 Å in the plane. It repeats 17 Å of Si and 16 Å of amorphous HfSiO₄, with no vacuum. The cell is a periodic stack of 17 Å of Si(001), at its own r²SCAN lattice in the plane, and 16 Å of amorphous HfSiO₄, of about 5.5 g/cm³. The channel's two faces have 24 Si–O and 4 Si–H bonds, and 2 Si–Si between their own atoms. The film has just enough oxygen to close every shell. The learned potentials NEP89 and PET-MAD melted the film and cooled it over about 160 ps, with restraints that kept the faces' chosen bonds, the layers and a small dipole, and kept it from crystallising. It was chosen from several such quenches for a clean gap and a weak field in the channel, in r²SCAN. r²SCAN made and undid 24 defects in it, to let it settle, and relaxed its atoms and its period. A real interface has many local structures, and this is only one model.", "method": "Plane-wave PAW DFT in our DFT code, with waves that fade out about a cutoff of 510 eV and end at 561, the one k-point (¼, ¼, ¼) and 0.01 eV of Gaussian smearing. The meta-GGA r²SCAN and the screened hybrid HSE06 each relaxed all the atoms, at a fixed lattice. The learned potential PET-MAD, which knows no charge, relaxed 74 starts near this site and proposed 31 forms. Rough neutral single points, and then the relaxed states' orbitals, suggested which charges could be stable with the Fermi level between about -1.6 and 2.7 eV on HSE06's scale below. No charge past ±4 was tried, nor past ±2 in a cell that differs from the clean one only by an O atom or an added H. r²SCAN relaxed the likeliest forms, and some that were built by rule, with the charge +1, 0 or −1. In each charge that it held, it also relaxed any new form among the lowest two that another learned potential found from those forms and 32 or more distortions. That search had two rounds, whose starts and forms are counted together, repeats included. The second had more and other distortions, and handed up to twice as many forms to r²SCAN. HSE06 relaxed the lowest of them and further starts, with the charge +1, 0 or −1. Each charge's lowest state was then solved again, in every functional, with a free spin and a search for lower electronic states. A charge counts only if it stays at the defect. Its periodic images are removed by this study's own solution of Komsa and Pasquarello's model, with a Gaussian charge and a fitted dipole between layers of calculated permittivity, lined up at the far atoms. As a check, HSE06 relaxed each state again in a cell of twice the area, without that search. A layer's band edges are calculated apart, in the same functional on a k-mesh, and lined up by the potential at its inner atoms. They are the bulk material's, and lack a thin layer's confinement, though a monolayer's are those of the lone sheet. A crystal's have r²SCAN's shift from spin–orbit coupling, which nothing else has, and a glass's lie in the tails of its bands. No energy has vibrations or temperature.", "known_errors": "Against 10 measured levels of dangling bonds at Si and SiC under SiO₂, HSE06 was 0.58 eV off on average (28% of the gap). That failed our check, as it did no better between like cases than predicting no change. On Si its +1/0 levels were on average 0.31 eV too low (28%), and its 0/−1 levels 0.13 eV too high (12%). On SiC those of a C adatom over a second-layer C, which may not be the measured centre, were 2.01 eV too high (62%). Against 46 measured levels of main-group defects in bulk crystals, placed in the middle of such stacks' channels, HSE06 gave a value for 43, and was 0.13 eV off on average (7% of the gap). That missed our marks, but beat predicting no change between like cases. Against 24 measured levels of transition metals placed likewise, HSE06 was 0.18 eV off on average (13% of the gap). That passed our check. Against 9 measured levels in insulators, which are less surely assigned, HSE06 gave a value for 7, and was 0.54 eV off on average (8% of the insulator's calculated gap), mostly too low. That missed our marks, but beat predicting no change between like cases. Against 36 measured valence offsets at insulators, HSE06 was 0.73 eV off on average (36% of their size), mostly too low. That missed our marks, but beat predicting no change between like cases. HSE06's isotropic hyperfine couplings were a median of 22% from 9 measured ones. That missed our marks, but beat predicting no change between like cases. A 4×4 k-mesh moved r²SCAN's formation energies of seven defects by up to 0.03 eV (about 1%) in a stack on Si that is 12 Å wide, and a Si vacancy's by 0.18 eV (about 5%) in one of 11 Å. The search for forms had one round unless the method says two, and it can miss a lower one, above all in a glass. After one round, a harder search put some charge over 0.1 eV lower in r²SCAN in 18 of 70 random defects, by 0.55 eV on average (19% of those formation energies) and up to 1.3. After two, a third round did so in 8 of 50 others, by 0.47 eV on average (23% of those formation energies) and up to 1.0. A state with fewer than two unpaired electrons had our DFT code's light search for lower electronic states, and its standard one lowered none of 180 such states. In 139 defects, VASP's r²SCAN levels on the same structures differed by 0.02 eV on average (0.8% of the first layer's HSE06 gap).", "notes": ["The defect may have further levels in its own layer's wider gap, since a charge whose orbital lies in the bands of Si can't be kept on it here."], "conventions": "Edges, levels and orbitals count from each functional's own valence edge of Si, where that layer comes nearest to the defect. A formation energy has the Fermi level there, and exchanges atoms with H₂ molecules. Atoms keep their numbers in the clean stack. The near atoms' places count from the defect's centre, with z across the layers. Each is at its periodic image nearest that, so a bond may cross the cell's edge. An IAO charge is an atom's charge in our DFT code's intrinsic atomic orbitals. A distortion includes any shift of whole layers against each other, which so small a cell can exaggerate.", "band_edges_eV": {"HSE06": {"Si": {"valence": 0.0, "conduction": 1.13}, "amorphous HfSiO₄": {"valence": -2.93, "conduction": 2.97}}, "HISS": {"Si": {"valence": 0.0, "conduction": 1.41}, "amorphous HfSiO₄": {"valence": -3.34, "conduction": 3.39}}, "TASK": {"Si": {"valence": 0.0, "conduction": 1.0}, "amorphous HfSiO₄": {"valence": -2.68, "conduction": 3.04}}, "r²SCAN": {"Si": {"valence": 0.0, "conduction": 0.76}, "amorphous HfSiO₄": {"valence": -2.39, "conduction": 2.36}}, "G₀W₀ from HSE06, in the bulk crystal, on HSE06's scale, with no like correction to the defect's levels": {"known_error": "G₀W₀'s edges aren't shown to be better than the hybrids'. It has no vertex terms or vibrations, its gap of Si is 1.41 eV, or 26% over the 1.12 measured at room temperature, and a start from r²SCAN made seven crystals' gaps 6 to 15% narrower.", "Si": {"valence": -0.55, "conduction": 0.86}}}, "lowest held charges as the Fermi level rises through the gap of Si": {"HSE06": ["+1", "−1"], "HISS": ["+1", "−1"], "TASK": ["+1", "−1"], "r²SCAN": ["+1", "−1"]}, "charge_transition_levels": [{"charges": "+1/−1", "eV": {"HSE06": 0.92, "HISS": 1.08, "TASK": 0.44, "r²SCAN": 0.61}, "against Si": {"in the gap": ["HSE06", "HISS", "TASK", "r²SCAN"]}, "in_HSE06": {"both_charges_can_be_the_lowest": true, "mass_weighted_distortion_angstrom_root_u": 12.1, "note": "The two charges differ in their bonds, so the distortion and any relaxation energy include that rebonding, which may have a barrier.", "from the edges of Si, eV": {"over_valence": 0.92, "under_conduction": 0.2}, "from the edges of amorphous HfSiO₄, eV": {"over_valence": 3.86, "under_conduction": 2.04}, "eV in a cell of twice the area": 0.94}}], "charge_states": [{"charge": "+1", "formation_energy_eV": {"HSE06": -0.28, "HISS": -0.47, "r²SCAN": 0.03}, "in_HSE06": {"net_spin_moment_mu_B": 0, "atoms": [{"atom": "H235", "bonds_angstrom": {"O212": 0.963}, "iao_charge": 0.41}], "new_bonds_angstrom": {"Hf144–O174": 2.39, "O212–H235": 0.96}, "largest_move_of_a_host_atom_angstrom": {"within 5 Å": 0.65, "beyond": 0.47}, "included_correction_for_periodic_images_eV": 0.05, "near_atoms_angstrom": {"H235": [0.0, 0.0, 0.0], "O212": [-0.59, -0.51, -0.57], "Si201": [0.03, -2.0, -0.95], "O177": [-0.05, 2.28, -0.11], "O232": [1.82, 1.16, -1.71], "O206": [0.9, -2.59, 0.29], "Hf144": [-2.01, 1.9, -0.82], "O189": [-2.55, 0.91, 1.04], "Si132": [1.43, 2.46, -0.81], "O142": [1.29, -1.96, -1.97], "O150": [-2.36, -2.22, 0.93], "O165": [-1.17, -2.94, -1.43], "O205": [-3.13, 0.25, -1.58], "O183": [0.24, 0.08, -3.58], "Hf152": [-3.53, -0.85, 0.19], "Si162": [1.62, 0.83, -3.29], "O149": [2.69, 2.68, 0.17]}}, "change of HSE06's formation energy in a cell of twice the area, eV": -0.05, "higher_forms_without_the_electronic_search": {"r²SCAN": [{"eV_higher": 0.36, "net_spin_moment_mu_B": 0, "new_bonds_angstrom": {"O177–H235": 0.97}}, {"eV_higher": 0.5, "net_spin_moment_mu_B": 0, "new_bonds_angstrom": {"O163–H235": 0.99, "O194–Hf224": 2.45}, "broken_bonds_angstrom": {"Hf155–O163": 3.09}}, {"eV_higher": 0.54, "net_spin_moment_mu_B": 0, "new_bonds_angstrom": {"O206–H235": 0.98}}]}}, {"charge": "−1", "formation_energy_eV": {"HSE06": 1.57, "HISS": 1.69}, "in_HSE06": {"net_spin_moment_mu_B": 0, "atoms": [{"atom": "H235", "bonds_angstrom": {"Hf198": 1.875}, "iao_charge": -0.39}], "new_bonds_angstrom": {"Hf198–H235": 1.87}, "largest_move_of_a_host_atom_angstrom": {"within 5 Å": 0.21, "beyond": 0.08}, "localised_orbitals": [{"eV": -0.96, "spin": "both", "filling": 1.0, "share_on_the_near_atoms": 0.93, "largest_shares": {"H235": 0.7}}], "included_correction_for_periodic_images_eV": 0.06, "near_atoms_angstrom": {"O212": [-0.88, -0.47, -0.66], "Si201": [-0.14, -1.89, -0.92], "Hf144": [-1.54, 1.51, -0.74], "O177": [0.16, 2.35, -0.01], "O206": [0.71, -2.58, 0.31], "O189": [-2.44, 0.87, 1.12], "O232": [1.86, 1.22, -1.78], "O142": [1.12, -1.85, -1.96], "Si132": [1.57, 2.5, -0.84], "O150": [-2.4, -2.25, 1.0], "H235": [3.25, -1.25, -0.22], "O165": [-1.25, -2.98, -1.41], "Hf152": [-3.46, -0.89, 0.1], "O205": [-3.19, 0.36, -1.59], "O183": [0.24, 0.14, -3.65], "Si162": [1.63, 0.87, -3.35], "O149": [2.84, 2.65, 0.12], "Hf198": [2.63, -2.98, -0.63]}}, "change of HSE06's formation energy in a cell of twice the area, eV": -0.02, "higher_forms_without_the_electronic_search": {"r²SCAN": [{"eV_higher": 0.44, "net_spin_moment_mu_B": 0, "new_bonds_angstrom": {"Hf152–O194": 2.47, "Hf208–H235": 1.94, "Hf224–H235": 2.02}, "broken_bonds_angstrom": {"O200–Hf208": 3.3}}, {"eV_higher": 0.53, "net_spin_moment_mu_B": 0, "new_bonds_angstrom": {"Hf144–H235": 2.01, "Hf208–H235": 1.98}}, {"eV_higher": 1.08, "net_spin_moment_mu_B": 0, "new_bonds_angstrom": {"Si146–H235": 1.74, "Hf155–H235": 1.97}}, {"eV_higher": 1.13, "net_spin_moment_mu_B": 0, "new_bonds_angstrom": {"Hf144–H235": 1.98, "Hf152–H235": 1.98}}, {"eV_higher": 1.3, "net_spin_moment_mu_B": 0, "new_bonds_angstrom": {"Si132–H235": 1.51}}, {"eV_higher": 1.38, "net_spin_moment_mu_B": 0, "new_bonds_angstrom": {"Hf152–H235": 2.08, "Si201–H235": 1.65}}, {"eV_higher": 1.43, "net_spin_moment_mu_B": 0, "new_bonds_angstrom": {"Hf152–O212": 2.29, "Si201–H235": 1.51}}]}}], "charges_tried_and_not_held": {"HSE06": {"0": "a hole lay in the stack's own filled states, wholly or in part"}, "r²SCAN": {"0": "an electron lay in the stack's own empty states, wholly or in part"}}, "agreement_of_the_functionals": {"formation_energies_of_one_sign": "1 of 2"}, "run_times": ["r²SCAN relaxation in our DFT code (234 atoms): 97 s on 16 vCPUs (AMD EPYC).", "search of the defect's forms with the learned potential PET-MAD, 2 runs (235 atoms): 233 to 422 s each on 16 vCPUs (Intel Xeon).", "r²SCAN single point with a search for lower states in our DFT code (234 atoms): 191 s on 16 vCPUs (AMD EPYC).", "r²SCAN rough single points on the proposed forms in our DFT code, 5 runs (235 atoms): 93 to 238 s each on 16 vCPUs (AMD EPYC, AMD EPYC 9755, Intel Xeon).", "r²SCAN relaxation in our DFT code, 24 runs (234 to 235 atoms): 12 to 39 s each on one H100.", "relaxations with a learned potential, and not DFT, 4 runs (235 atoms): 8 to 15 s each on one shared H100.", "r²SCAN single point with a search for lower states in our DFT code, 2 runs (235 atoms): 15 s each on one H100.", "HSE06 relaxation in our DFT code (234 atoms): 419 s on 16 vCPUs (AMD EPYC).", "HSE06 single point with a search for lower states in our DFT code (234 atoms): 46 s on one H200.", "HSE06 relaxation in our DFT code, 5 runs (235 to 469 atoms): 18 to 71 s each on one H100.", "HSE06 single point with a search for lower states in our DFT code, 2 runs (235 atoms): 49 s each on one H100.", "HISS single point with a search for lower states in our DFT code, 3 runs (234 to 235 atoms): 65 to 94 s each on one H100.", "TASK single point with a search for lower states in our DFT code, 2 runs (235 atoms): 15 s each on one H100.", "TASK single point with a search for lower states in our DFT code (234 atoms): 209 s on 16 vCPUs (AMD EPYC).", "HSE06 relaxation in our DFT code (468 atoms): 43 s on one H200."]}